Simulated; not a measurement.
{"formula": "LaMgIrGe2", "space_group": "I-4m2", "property": "electric field gradients and quadrupole couplings", "method": {"name": "r²SCAN", "program": "dft", "known_error": "These runs use's own PAW data, which differ from the ground state's."}, "notes": ["The gradients are for atoms at rest. Vzz is the tensor's principal value of largest size. A coupling is the size of eQVzz/h, for the isotope's tabulated quadrupole moment Q (Stone, IAEA, INDC(NDS)-0833, 2021).", "Spin–orbit coupling is left out, which can move the gradients at and beside Ir. In our tests it moved some heavy elements' by next to nothing, and Bi's in Bi₂Se₃ by over half."], "caution": "Some of these results are doubtful; see the notes after them.", "structure": {"cell": {"a": 4.202, "c": 11.14}, "sites": [["La", "2a", 0, 0, 0], ["Mg", "2c", 0, 0.5, 0.25], ["Ir", "2d", 0, 0.5, 0.75], ["Ge", "4e", 0, 0, 0.3843]], "relaxed_in": "r²SCAN", "starting_structure": "a calculated one from the Alexandria database"}, "values": {"sites": {"La": {"Vzz_1e21_V_per_m2": -0.7, "asymmetry": 0.0, "isotope": "139La", "quadrupole_coupling_size_MHz": 3.46, "highest_NQR_line_MHz": 0.742}, "Mg": {"Vzz_1e21_V_per_m2": 0.39, "asymmetry": 0.0, "isotope": "25Mg", "quadrupole_coupling_size_MHz": 1.87, "highest_NQR_line_MHz": 0.562}, "Ir": {"Vzz_1e21_V_per_m2": -2.15, "asymmetry": 0.0, "Vzz_axis": "along c", "isotope": "191Ir", "quadrupole_coupling_size_MHz": 42.4, "highest_NQR_line_MHz": 21.2}, "Ge": {"Vzz_1e21_V_per_m2": 7.66, "asymmetry": 0.76, "isotope": "73Ge", "quadrupole_coupling_size_MHz": 36.3, "highest_NQR_line_MHz": 5.76}}}, "ground_state": {"method": "r²SCAN", "program": "dft", "energy_above_hull_meV_per_atom": 50, "magnetic_order": "none"}, "notes_on_the_results": {"notes": ["By Löwdin's projections in the DFT code, Ir's d orbitals hold 8.23 electrons, and dxy + dx²−y² − (dxz + dyz)/2 − dz² is +0.17, with z along the axis of Vzz. These counts move charge from anions to cations, so they compare only between sites with like neighbours, and to about 0.03 electron. A positive imbalance makes Vzz more positive, but uneven p orbitals, which aren't counted, often outweigh it.", "The gradient at Ir is less sure than the known error says.", "At La, Mg and Ge, a coarser mesh of k-points may change the gradient by up to a quarter, or by 0.04 × 10²¹ V/m² where it is small."]}, "run_times": {"this_property": ["r²SCAN single point with electric field gradients (5 atoms, 4,000 k-points): 63 s on 4 vCPUs (Intel Xeon).", "r²SCAN single point with electric field gradients on a coarser k-mesh as a check (5 atoms, 1,944 k-points): 29 s on 4 vCPUs (Intel Xeon).", "r²SCAN single point (5 atoms, 864 k-points): 16 s on 4 vCPUs (AMD EPYC).", "Together these used 7.2 vCPU-minutes."]}}